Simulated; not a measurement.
{"formula": "LiAg2In", "space_group": "Fm-3m", "property": "Seebeck coefficient against doping and temperature", "of": {"carriers": "holes"}, "method": {"name": "Boltzmann equation at a constant relaxation time, on HSE06's bands with spin–orbit coupling", "program": "The DFT code and BoltzTraP2 26.3.1", "known_error": "In our tests on five undoped semimetals at 300 K, it had the wrong sign in two, and missed the measured coefficients by 8 to 79 μV/K, while it gave another, Fe₂VAl, a false gap of about 1 eV. In later tests with the DFT code on ScAs and WSi₂, whose bands overlap by over 1 eV, it had the right signs, and missed their small coefficients by up to 7 μV/K. Our only test on a doped crystal whose bands overlap by over 0.1 eV in r²SCAN was Cu₃SbSe₄, which is really a semiconductor, and there it missed measured coefficients by up to 370 μV/K. Our tests had bands that were fitted to HSE06's levels at fewer k-points."}, "notes": ["Each mass is that of one parabolic band with as many holes and the same conductivity or Seebeck coefficient. Those are of the holes alone, and count the undoped crystal's own among them. The Seebeck mass is null where no such band was found.", "While one sign of carrier conducts, the coefficient depends on how the relaxation time changes with energy, and not on its length. The second set of values has scattering in proportion to the density of states, which in doped crystals missed measurements by more, nearly always falling short, and sometimes had the wrong sign. Among undoped semimetals it had the measured sign in CoSi, NbP, NbAs, TaAs and ScAs, but on r²SCAN's bands not in Fe₂VAl.", "Doping only moves the Fermi level in the static crystal's bands, which is crude at 10²¹ per cm³. Phonon drag and polarons are left out, and whether the crystal can be so doped or so heated isn't calculated."], "caution": "Some of these results are doubtful; see the notes after them.", "values": {"net_doping_per_cm3": [1e+18, 1e+19, 1e+20, 1e+21], "seebeck_coefficient_microvolt_per_K": {"300 K": [0, 0, 0, 0], "600 K": [1, 1, 1, 0], "900 K": [1, 1, 1, 1]}, "seebeck_coefficient_with_scattering_by_density_of_states_microvolt_per_K": {"300 K": [-1, -1, -1, -1], "600 K": [-2, -2, -2, -2], "900 K": [-3, -3, -3, -4]}, "conductivity_over_relaxation_time_1e18_per_ohm_m_s": {"300 K": [1500, 1500, 1500, 1500], "600 K": [1500, 1500, 1500, 1500], "900 K": [1500, 1500, 1500, 1500]}, "undoped_seebeck_coefficient_microvolt_per_K": {"300 K": 0, "600 K": 1, "900 K": 1}, "undoped_seebeck_coefficient_with_scattering_by_density_of_states_microvolt_per_K": {"300 K": -1, "600 K": -2, "900 K": -3}, "undoped_conductivity_over_relaxation_time_1e18_per_ohm_m_s": {"300 K": 1500, "600 K": 1500, "900 K": 1500}, "undoped_carriers_of_each_sign_per_cm3": {"300 K": 1.1e+22, "600 K": 1.1e+22, "900 K": 1.1e+22}, "fermi_level_below_the_valence_band_top_eV": {"300 K": [4.07, 4.07, 4.08, 4.14], "600 K": [4.07, 4.07, 4.08, 4.14], "900 K": [4.07, 4.07, 4.08, 4.14]}, "conductivity_mass_in_electron_masses": {"300 K": [0.32, 0.32, 0.32, 0.33], "600 K": [0.32, 0.32, 0.32, 0.33], "900 K": [0.32, 0.32, 0.32, 0.33]}, "seebeck_mass_in_electron_masses": {"300 K": [null, null, null, null], "600 K": [null, null, null, null], "900 K": [0.25, 0.25, 0.25, null]}, "highest_power_factor_over_relaxation_time_1e10_W_per_m_K2_s": {"300 K": null, "600 K": 0.043, "900 K": 0.1}, "doping_at_that_power_factor_per_cm3": {"300 K": null, "600 K": 1e+17, "900 K": 1e+17}, "seebeck_coefficient_at_that_power_factor_microvolt_per_K": {"300 K": null, "600 K": 1, "900 K": 1}, "overlap_of_these_bands_eV": 6.17}, "structure": {"cell": {"a": 6.571}, "sites": [["Li", "4a", 0, 0, 0], ["Ag", "8c", 0.25, 0.25, 0.25], ["In", "4b", 0.5, 0.5, 0.5]], "relaxed_in": "r²SCAN", "starting_structure": "a measured one from the Crystallography Open Database"}, "ground_state": {"method": "r²SCAN", "program": "dft", "energy_above_hull_meV_per_atom": 0, "magnetic_order": "none"}, "notes_on_the_results": {"notes": ["Those differ slightly, which adds to the error of any difference between the runs, and can by itself fail a check.", "HSE06's levels were calculated at every k-point. A rough fit to them, from r²SCAN's bands, served only to choose the first of those k-points.", "The bands have an overlap of 6.17 eV, against an overlap of 5.75 eV in r²SCAN with spin–orbit coupling. A narrow gap or an overlap can change much with the method, and these results with it.", "Within 0.3 eV of their top, the valence bands have maxima at Γ (one valley).", "The sums count the calculated bands' states within 1.2 eV of the band edges, with BoltzTraP2's limit on the Fermi function's argument (fd._FD_XMAX) set to 60. For the second set, our script finds the mean squared velocity at each energy in bins of 0.005 meV, on up to eight randomly shifted k-meshes.", "BoltzTraP2 interpolated the bands from 642 k-points that symmetry leaves distinct, and misses further points in and around the overlap by about 9 meV. As a check, the sums were repeated with those further points in the interpolation, and on a coarser mesh of the interpolated bands, each time with other random shifts. That changes the given tables of Seebeck coefficients and conductivities by 1% or less, with a coefficient's size taken as at least 86 μV/K and at most 500. Any that it changes by over 10%, or doesn't give, is null, as is an axis's coefficient wherever its conductivity is. So is any mass or power factor that rests on one, or itself changes by over 10%, or whose best doping isn't settled.", "If the real crystal has a gap, even HSE06 may leave it too narrow or closed, since the structure was relaxed without one, which can move the bonds that set it.", "The undoped crystal's own electrons and holes change the coefficient by 10 μV/K or more up to 10²¹ per cm³ at 300 K, up to 10²¹ at 600 K and up to 10²¹ at 900 K, and the second set's often at heavier doping and lower temperature too. Those values hang on the overlap, and on giving electrons and holes the same relaxation time.", "The undoped values hang on the overlap, and the coefficient above all on the assumption that electrons and holes have the same relaxation time. At 600 and 900 K the two sets disagree even in its sign, so the bands alone don't settle it.", "The highest power factor is sought among the dopings of 10¹⁷ to 10²¹ per cm³ that give the coefficient the carriers' own sign, and leave the Fermi level within 0.5 eV of the overlap. At 600 and 900 K it is still rising at one of those limits. At 600 and 900 K its coefficient is under 100 μV/K in size, so the carriers' own conduction of heat would leave a poor thermoelectric."]}, "run_times": {"this_property": ["r²SCAN+SOC single point with band energies, 4 runs (4 atoms, 9×9×9 k-mesh): from 9 s (bands at 29 k-points) to 27 s (bands at 43 k-points) on 4 vCPUs, summing to 64 s.", "r²SCAN+SOC single point with band energies, 5 runs (4 atoms, 9×9×9 k-mesh): from 7 s to 11 s (both of those: bands at 128 k-points) on 16 vCPUs (AMD EPYC), summing to 48 s.", "Gaussian-process model of a hybrid's correction to the bands, 4 runs: 2 s each on 4 vCPUs (Intel Xeon), summing to 8 s.", "HSE06+SOC single point with band energies, 3 runs (4 atoms, 5×5×5 k-mesh, light settings): from 16 s (bands at 7 k-points) to 35 s (bands at 22 k-points) on 16 vCPUs (AMD EPYC), summing to 75 s.", "HSE06+SOC single point with band energies, 6 runs (4 atoms, 5×5×5 k-mesh, light settings): from 5.8 min (bands at 35 k-points) to 41 min (bands at 168 k-points) on 16 vCPUs (Intel Xeon), summing to 2.7 h.", "BoltzTraP2, band interpolation and Boltzmann transport, 3 runs (4 atoms, 7 bands): from 53 s to 85 s (both of those: 642 irreducible k-points) on 4 vCPUs (AMD EPYC), summing to 3.2 min.", "BoltzTraP2, band interpolation and search for valleys (4 atoms, 7 bands, 642 irreducible k-points): 33 s on 4 vCPUs (AMD EPYC).", "Together these used 44 vCPU-hours."]}}